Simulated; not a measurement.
{"formula": "CrVTe4", "space_group": "C2/m", "property": "relaxed structure and formation energy", "method": {"name": "r²SCAN+rVV10", "program": "dft", "known_error": "On layered crystals in our tests, it missed measured formation enthalpies by 0.08 eV per atom and volumes by 1.9% on average. Its competing phases and elements may have used any of our builds. Put on one zero, their energies agreed within 0.13 meV per atom in nine of ten, but about one magnetic run in fifty ended in another state."}, "notes": ["A learned potential took the relaxation's first steps, and DFT finished it. No distortion of lower symmetry was looked for, except any that an order of spins or orbitals brings, so the crystal may be unstable against one.", "The values with spin–orbit coupling rest on a further run, with no atom moved and the spins started along c. All the others leave it out.", "The hull is built from a list of measured and predicted phases of these elements, in the same method. Most of those were relaxed by a learned potential and then loosely by DFT, which in a few left the potential's cell as it was.", "In our tests the cohesive energies of 22 transition metals missed by 0.4 eV per atom on average, and a compound carries its elements' errors in proportion.", "The states at the Fermi level are averaged over about 0.1 eV.", "A label such as Te1 counts that element's sites, in the structure's order.", "The formation energy is relative to antiferromagnetic bcc Cr, bcc V and trigonal Te.", "Our list of phases has no other structure of this formula, so none was compared.", "r²SCAN+rVV10 can give a metal moments that are too large, or that the real one lacks, and can choose the wrong order."], "structure": {"cell": {"a": 14.235, "b": 3.72, "c": 6.675, "beta": 118.46}, "sites": [["Cr", "2a", 0, 0, 0], ["V", "2d", 0, 0.5, 0.5], ["Te", "4i", 0.1275, 0, 0.4582], ["Te", "4i", 0.3729, 0, 0.0402]], "relaxed_in": "r²SCAN+rVV10", "before_relaxation": {"source": "a calculated one from the Alexandria database", "space_group": "C2/m", "cell": {"a": 15.786, "b": 3.685, "c": 6.173, "beta": 111.97}, "sites": [["Cr", "2a", 0, 0, 0], ["V", "2d", 0, 0.5, 0.5], ["Te", "4i", 0.118, 0, 0.4476], ["Te", "4i", 0.383, 0, 0.0466]]}}, "values": {"formation_energy_eV_per_atom": -0.401, "energy_above_hull_meV_per_atom": 64, "cohesive_energy_eV_per_atom": 3.52, "band_gap_eV": 0.0, "states_at_fermi_level_per_eV_per_atom": 0.42, "unenhanced_sommerfeld_coefficient_mJ_per_K2_per_mol_of_atoms": 0.99, "density_g_per_cm3": 6.55, "volume_Å3_per_atom": 25.9, "magnetic_order": "ferromagnetic", "kind_of_order_is_decided_in_this_method": true, "net_moment_μB_per_formula_unit": 3.92, "formation_energy_with_spin_orbit_eV_per_atom": -0.401, "band_gap_with_spin_orbit_eV": 0.0, "states_at_fermi_level_with_spin_orbit_per_eV_per_atom": 0.43, "dimensions_of_bonding": 2, "is_polar": false, "nearest_neighbours_Å": {"Cr–Te": 2.7, "V–Te": 2.7}, "neighbours": {"Cr": "6 Te (4 at 2.70 and 2 at 2.71 Å) [CrTe₆ octahedron]", "V": "6 Te (4 at 2.70 and 2 at 2.72 Å) [VTe₆ octahedron, angles 87 to 93°]", "Te1": "2 V at 2.70 Å and 1 Cr at 2.71 Å", "Te2": "2 Cr at 2.70 Å and 1 V at 2.72 Å"}, "shortest_distances_of_other_pairs_Å": {"Cr–Cr": 3.72, "V–V": 3.72, "Cr–V": 3.82}, "lowest_mixture_of_other_formulas": [{"formula": "VTe2", "space_group": "Pa-3", "share_of_atoms": 0.5, "formation_energy_eV_per_atom": -0.547, "structure_is_by_analogy": true}, {"formula": "Cr5Te8", "space_group": "C2/m", "share_of_atoms": 0.433, "formation_energy_eV_per_atom": -0.442, "structure_is_from": "the Materials Project"}, {"formula": "Te", "share_of_atoms": 0.067}], "energy_above_that_mixture_meV_per_atom": 64}, "notes_on_the_results": {"notes": ["Through its 6 Te, Cr shares edges with 2 Cr and 4 V. Through its 6 Te, V shares edges with 4 Cr and 2 V.", "The strongest bonds, judged by their lengths, form layers, and the shortest contact between those is Te–Te at 3.75 Å."]}, "run_times": {"relaxation_and_ground_state": ["The learned potential PET-OMat, first guess at the structure, which DFT may not use (6 atoms): 10 s on 4 vCPUs (AMD EPYC).", "r²SCAN+rVV10 single point, 2 runs (6 atoms): 10 s (60 k-points, spin-polarised) and 10 s (288 k-points, light settings) on 4 vCPUs (AMD EPYC).", "r²SCAN+rVV10 single point, 20 runs (spin-polarised, light settings): from 7 s (6 atoms, 432 k-points) to 64 s (24 atoms, 120 k-points) on 16 vCPUs (AMD EPYC), summing to 5.8 min.", "r²SCAN+rVV10 relaxation, 8 runs (spin-polarised): from 9 s (6 atoms, 240 k-points, 2 steps) to 2.1 min (24 atoms, 160 k-points, 6 steps) on 16 vCPUs (AMD EPYC), summing to 5.1 min.", "r²SCAN+rVV10 single point with band energies (6 atoms, 640 k-points, bands at 372 k-points, spin-polarised): 24 s on 16 vCPUs (AMD EPYC).", "r²SCAN+rVV10 single point with density of states (6 atoms, 135 k-points, 1,080-point k-mesh for the density of states, spin-polarised): 10 s on 16 vCPUs (AMD EPYC).", "r²SCAN+rVV10+SOC single point with density of states (6 atoms, 135 k-points, 1,080-point k-mesh for the density of states): 36 s on 16 vCPUs (AMD EPYC).", "Together these used 3.2 vCPU-hours."]}}